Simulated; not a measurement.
{"formula": "Sr3CeFe2O9", "space_group": "P-3m1", "property": "electric field gradients and quadrupole couplings", "method": {"name": "r²SCAN+U (U = 1 eV on Ce and 2.5 eV on Fe)", "program": "dft", "known_error": "In our tests on 74 crystals, none a known magnet or with a U, 83 quadrupole couplings lay typically 10% from the measured ones, but small ones can be far off, and in four salts with nearly degenerate d orbitals Fe's Mössbauer splittings were mostly 1.6 to 3 times too large."}, "notes": ["The gradients are for atoms at rest. Vzz is the tensor's principal value of largest size. A coupling is the size of eQVzz/h, for the isotope's tabulated quadrupole moment Q (Stone, IAEA, INDC(NDS)-0833, 2021). A site's number counts its element's sites in the structure's order.", "Spin–orbit coupling is left out, which can move the gradients at and beside Ce. In our tests it moved some heavy elements' by next to nothing, and Bi's in Bi₂Se₃ by over half.", "The gradients are those of the magnetic state, whose order, uneven filling of the orbitals or slight distortion can give a site a gradient or an asymmetry that the structure's symmetry forbids. Where it makes a site's atoms differ, the largest is given. An NQR line leaves out the hyperfine field of that order, which would split it.", "The remaining notes are on the crystal's structure and ground state.", "r²SCAN+U can choose the wrong magnetic order, or give one to a crystal that really has none."], "caution": "Some of these results are doubtful; see the notes after them.", "structure": {"cell": {"a": 5.638, "c": 7.142}, "sites": [["Sr", "1a", 0, 0, 0], ["Sr", "2d", "1/3", "2/3", 0.2927], ["Ce", "1b", 0, 0, 0.5], ["Fe", "2d", "1/3", "2/3", 0.8421], ["O", "3e", 0.5, 0, 0], ["O", "6i", 0.1742, 0.8258, 0.6899]], "relaxed_in": "r²SCAN+U (U = 1 eV on Ce and 2.5 eV on Fe)", "starting_structure": "a calculated one from the Alexandria database"}, "values": {"sites": {"Sr1": {"Vzz_1e21_V_per_m2": 0.51, "asymmetry": 0.0, "isotope": "87Sr", "quadrupole_coupling_size_MHz": 3.78, "highest_NQR_line_MHz": 0.631}, "Sr2": {"Vzz_1e21_V_per_m2": 1.51, "asymmetry": 0.0, "isotope": "87Sr", "quadrupole_coupling_size_MHz": 11.2, "highest_NQR_line_MHz": 1.86}, "Ce": {"Vzz_1e21_V_per_m2": null}, "Fe": {"Vzz_1e21_V_per_m2": 0.52, "asymmetry": 0.0}, "O1": {"Vzz_1e21_V_per_m2": 13.0, "asymmetry": 0.05, "Vzz_axis": "towards a neighbouring Fe", "isotope": "17O", "quadrupole_coupling_size_MHz": 8.02, "highest_NQR_line_MHz": 2.4}, "O2": {"Vzz_1e21_V_per_m2": 5.74, "asymmetry": 0.12, "Vzz_axis": "towards a neighbouring Fe", "isotope": "17O", "quadrupole_coupling_size_MHz": 3.55, "highest_NQR_line_MHz": 1.06}}}, "ground_state": {"method": "r²SCAN+U", "program": "dft", "energy_above_hull_meV_per_atom": 83, "magnetic_order": "ferromagnetic"}, "notes_on_the_results": {"notes": ["In 10²¹ V/m², Vzz comes out as −10.2 (asymmetry 0.00) at Ce. That isn't given as a value, since the f shell may be partly filled, and this calculation can't be relied on for which of its orbitals are filled.", "By Löwdin's projections, O1's p orbital along the axis of Vzz holds 1.48 electrons, and the two across it 1.76 each on average; O2's p orbital along the axis of Vzz holds 1.52 electrons, and the two across it 1.70 each on average. These counts move charge from anions to cations, so they compare only between sites with like neighbours, and to about 0.03 electron. In our tests such counts followed large changes of a gradient, but not always those of about 10%.", "At Sr1, Sr2 and Fe, a coarser mesh of k-points may change the gradient by up to a quarter, or by 0.04 × 10²¹ V/m² where it is small.", "The remaining notes are on the crystal's structure and ground state.", "The Fe ions lie on a symmetry axis and, by a rough count from the net moment, may have their d level partly filled, and no run started from a Jahn–Teller distortion that alternates from ion to ion. So r²SCAN+U could have missed a gap that needs such a distortion, or an order of the orbitals or charges.", "The electrons with a U may settle in several states, and this is the lowest that a search found in this cell.", "The crystal comes out as a metal with its U, which suits insulators: a U favours moments, and an order of charges or orbitals that would open a gap can be missed."]}, "run_times": {"this_property": ["r²SCAN+U single point with electric field gradients, 2 runs (15 atoms, spin-polarised): 31 s (525 k-points) and 54 s (972 k-points) on 16 vCPUs (Intel Xeon).", "r²SCAN+U single point (15 atoms, 486 k-points, spin-polarised): 42 s on 16 vCPUs (Intel Xeon).", "Together these used 34 vCPU-minutes."]}}